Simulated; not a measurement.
{"subject": "Diffusion of one B adatom on bare AlN(10-10)", "series": ["Adatoms on bare AlN(10-10), in which the adatom changes", "B adatoms on bare faces of compounds and semiconductors, in which the substrate changes"], "substrate": "The cell has Al₄₈N₄₈ and one adatom, in 10.56 × 9.95 Å at 118°, and is 24.4 Å high. The slab was cut from the bulk crystal, with 4 bilayers and a bare, relaxed back. The lowest 2 are held. Its lattice constants are r²SCAN+rVV10's. The clean slab was relaxed in each semilocal method, also from one random shake, which found nothing lower by over 0.02 eV.", "method": {"r²SCAN+rVV10": "Plane-wave PAW in the DFT code, with a cutoff of 510 eV (the middle of a smooth one), 2 × 2 k-points centred on Γ, Gaussian smearing of 0.01 eV extrapolated to zero, and a dipole correction. Spin is collinear, with a free moment. Each site and saddle is converged to 0.03 eV/Å on DFT's own forces, and each saddle's DFT curvature along its path is negative or nearly zero, unless a doubt says otherwise. Forces had an SCF tolerance of 1e-6 eV an atom, which is looser than the default. Each energy had the default, and the program's search for lower electronic states.", "rev-vdW-DF2": "Converged in the same way in the same cell, with a cutoff of 510 eV. r²SCAN+rVV10's points didn't give its barriers, so it had a search of its own, from those paths.", "PBEsol": "Converged in the same way in the same cell, with a cutoff of 510 eV. r²SCAN+rVV10's points didn't give its barriers, so it had a search of its own, from those paths.", "HSE06+D3(BJ)": "Single points on r²SCAN+rVV10's structures, at 510 eV, with the search for lower electronic states. D3 has its published weights, under which its coefficients can jump along a path, so the barriers are HSE06's without it. Only each route's highest saddle was repeated.", "search": "The learned potential PET-MAD-S v1.6.0 and then PET-OMat-S v1.0.0, corrected to this case's 107 r²SCAN+rVV10 points, proposed the structures. From 14 unlike places it found 12 sites and traced 27 paths between sites. Exchange with the surface's atoms isn't covered. Every energy here is DFT's, but which sites a saddle joins, and the stability of each point in other directions, rest on that corrected potential. Its last rounds also let routes stop at minima beneath the surface that lie above the lowest site, and those then count among its sites.", "left_out": "The energies have no zero-point or thermal part, and no spin–orbit coupling. The cell is neutral, and the surface has no defects but those named."}, "known_errors": ["Against 87 measured barriers on flat faces, mostly of metals, r²SCAN+rVV10's median error is 26% (0.08 eV), more often too high than too low, which misses our mark of 20%. Between cases that share an adatom or a substrate and differ by over 0.1 eV, it has the right order in 169 of 186 pairs, with a mean error of 47% of the mean difference. The measurements have errors too, and those of different laboratories sometimes differ severalfold. Only 9 of them aren't on metals (Ge(001), Si(001), TiO2(110), graphene), and there the median error is 31% (0.09 eV), or 26% in PBEsol.", "Against 26 measured adsorption energies of metal atoms, nearly all on metals, r²SCAN+rVV10's median error is 26% (0.53 eV; always guessing the measured median gives 15%), and it binds too strongly in 21. That misses our mark of 10%.", "A harder search from other starts, begun on another potential, was made for 19 random cases of this sort (4 slower ones, on the less symmetric faces above all, had not ended, and may do worse). It changed 1 of 18 barriers by over 0.03 eV (+0.12 eV), and 3 more had a value in only one of the searches. Rearranged structures are only met by chance, and it met one over 0.1 eV below the usual search's lowest in 4 of those cases. In one its lowest site was 0.1 eV (3%) lower.", "Thicker or wider slabs of this sort weren't tried with an adatom."], "meanings": "An adsorption energy is from the clean slab and the free atom, and is negative where the atom binds. A barrier for hopping is the highest saddle on the lowest route that was found from the adatom's lowest site to a copy of it, less that site's energy. A structure counts as rearranged, and not as a site, if an atom of the slab has left its place, or if the adatom lies over 2 Å below where it would touch the slab from above (by covalent radii).", "doubts": ["Some of these results are doubtful; see the notes after them."], "energies_eV": {"barrier for hopping, in the easiest direction": {"r²SCAN+rVV10": 1.558, "rev-vdW-DF2": 1.372, "PBEsol": 1.133, "HSE06": 1.572}, "barrier for hopping, in any other direction": {"PBEsol": 2.324}, "adsorption energy": {"r²SCAN+rVV10": -4.941, "rev-vdW-DF2": -4.816, "PBEsol": -5.08, "HSE06+D3(BJ)": -4.947}, "adsorption energy in the rearranged structure": {"r²SCAN+rVV10": -5.128}}, "not_found": ["The barrier for hopping in any other direction isn't given in rev-vdW-DF2, as its search missed or lost a lower route."], "agreement_between_methods": ["The barrier for hopping spans 0.439 eV among these 4 methods, or 31% of their mean size.", "The adsorption energy spans 0.264 eV among these 4 methods, or 5% of their mean size.", "They agree on the sign of each energy that more than one of them gives."], "rates_per_second": {"about": "At 25, 100, 250 and 400 °C, for crossing one copy of that saddle from the site that its barrier counts from, by transition-state theory with no tunnelling or recrossing. The prefactors haven't been checked against measurements, and an error of 0.1 eV in a barrier changes a rate 49-fold at 25 °C and 5.6-fold at 400 °C.", "hopping, in the easiest direction": {"prefactor": "6.2e12, 7.8e12, 1.1e13, 1.4e13 (assumed to be kT/h, so these rates may be tenfold off or more)", "r²SCAN+rVV10": "2.9e-14, 7.1e-9, 1.1e-2, 3.0e1", "rev-vdW-DF2": "4.0e-11, 2.3e-6, 6.6e-1, 7.5e2", "PBEsol": "4.4e-7, 3.9e-3, 1.3e2, 4.6e4", "HSE06": "1.7e-14, 4.6e-9, 7.8e-3, 2.4e1", "fastest_over_slowest": "2.6e7, 8.5e5, 1.7e4, 1.9e3"}, "hopping, in any other direction": {"prefactor": "6.2e12, 7.8e12, 1.1e13, 1.4e13 (assumed to be kT/h, so these rates may be tenfold off or more)", "r²SCAN+rVV10": "1.5e-34, 4.4e-25, 2.9e-14, 3.1e-8", "PBEsol": "3.2e-27, 3.2e-19, 4.5e-10, 5.6e-5", "HSE06": "2.0e-35, 8.7e-26, 9.3e-15, 1.3e-8", "fastest_over_slowest": "1.6e8, 3.7e6, 4.8e4, 4.4e3"}}, "routes_in_r²SCAN+rVV10": {"barrier for hopping, in the easiest direction": "The route runs along [1-210]. On the corrected potential the route has 2 moves, of 1.6 and 1.6 Å, and advances by (-2.7, -1.5) Å. At its highest saddle it is mostly the surface's atoms that move.", "barrier for hopping, in any other direction": "The route runs across [1-210]. On the corrected potential the route has 6 moves, of 0.6, 1.5, 0.6, 0.5, 1.2 and 2.6 Å, and advances by (-5.1, 2.9) Å."}, "sites_and_saddles_in_r²SCAN+rVV10": {"lowest site": {"nearest_neighbours_A": "1 N at 1.30", "height_over_the_clean_slab's_outermost_atom_A": 0.89, "most_displaced_atom_of_the_slab": "Al, by 1.08 Å, with its neighbours 2 N at 1.88, 1 N at 1.92, 1 B at 2.10, 2 Al at 2.55 Å", "adatom's_Bader_charge_e": 0.63, "adatom's_Hirshfeld_moment_muB": 0.02, "cell's_moment_muB": 1.0, "highest_filled_and_lowest_empty_level_at_the_sampled_k_points_from_the_vacuum_eV": {"r²SCAN+rVV10": [-3.97, -2.93], "HSE06+D3(BJ)": [-4.13, -2.69]}, "atoms_around_the_adatom_A": "B 0.00 0.00 0.00; N -0.50 0.93 -0.75; Al 0.92 -1.71 -0.80; Al -2.11 0.60 -1.67; Al 0.68 2.09 -1.67; N -0.60 -2.26 -1.77; N 2.21 -0.75 -1.77; N -3.11 -0.70 -0.90; N 2.31 2.20 -0.90; Al -2.29 -2.25 -1.10; Al 3.15 0.65 -1.10; N -1.77 0.06 -3.49; N 0.93 1.50 -3.49; N 1.82 -3.40 -0.95; Al -0.87 -1.62 -3.53; Al 1.83 -0.18 -3.53; N -2.94 2.30 -1.72; N -0.28 3.73 -1.72"}, "saddle of the hop in the easiest direction": {"energy_over_the_lowest_site_eV": 1.558, "nearest_neighbours_A": "1 N at 1.43, 1 N at 1.62, 1 Al at 2.17, 1 Al at 2.23, 1 Al at 2.24", "height_over_the_clean_slab's_outermost_atom_A": 0.68, "most_displaced_atom_of_the_slab": "Al, by 0.69 Å", "adatom's_Bader_charge_e": 0.81, "adatom's_Hirshfeld_moment_muB": 0.01, "cell's_moment_muB": 1.0, "highest_filled_and_lowest_empty_level_at_the_sampled_k_points_from_the_vacuum_eV": {"r²SCAN+rVV10": [-4.01, -3.07], "HSE06+D3(BJ)": [-4.12, -2.83]}, "adatom's_rough_share_of_the_motion_along_the_path": 0.19, "atoms_around_the_adatom_A": "B 0.00 0.00 0.00; N 0.77 1.03 -0.64; N -1.49 -0.23 -0.60; Al -0.78 1.13 -1.68; Al 1.90 -0.98 -0.64; Al -0.76 -1.96 -0.76; N 0.74 -1.87 -1.77; Al 1.94 2.37 -1.35; N -0.46 0.49 -3.39; N -1.65 2.76 -1.57; Al -3.35 -0.49 -1.36; Al 0.43 -1.19 -3.42; N 3.45 -0.28 -1.46; N -2.00 -3.18 -1.44; Al 1.61 -3.49 -1.60; Al -0.69 4.11 -0.51"}, "saddle of the hop in another direction": {"nearest_neighbours_A": "1 N at 1.36, 1 Al at 2.02", "height_over_the_clean_slab's_outermost_atom_A": 0.08, "most_displaced_atom_of_the_slab": "Al, by 1.42 Å, with its neighbours 1 N at 1.82, 1 B at 2.02, 1 N at 2.22, 1 Al at 2.64, 1 Al at 2.71 Å", "adatom's_Bader_charge_e": 0.63, "adatom's_Hirshfeld_moment_muB": 0.05, "cell's_moment_muB": 1.0, "highest_filled_and_lowest_empty_level_at_the_sampled_k_points_from_the_vacuum_eV": {"r²SCAN+rVV10": [-4.56, -2.88], "HSE06+D3(BJ)": [-4.79, -2.7]}, "adatom's_rough_share_of_the_motion_along_the_path": 0.39, "atoms_around_the_adatom_A": "B 0.00 0.00 0.00; N -0.76 -0.60 -0.95; Al 0.67 1.72 0.82; N 1.93 1.01 -0.87; Al 0.20 -2.31 -0.89; Al -2.50 -0.59 -0.23; N 1.81 -2.01 -0.11; N -0.61 2.75 0.04; Al -1.03 0.09 -2.78; Al 2.85 -0.66 -0.81; Al -2.15 2.25 -0.80; N -3.25 0.98 -0.08; Al 1.67 1.53 -2.68; N -0.95 -3.44 -0.07; N 0.61 0.28 -3.61; N -1.91 1.74 -2.68; Al 3.03 2.32 -0.21; N 0.41 -2.67 -2.74; Al 0.54 3.78 -0.93; N -3.49 -1.95 -0.91; Al 1.50 -1.39 -3.59"}, "other site 1": {"energy_over_the_lowest_site_eV": 0.396, "nearest_neighbours_A": "1 N at 1.33", "height_over_the_clean_slab's_outermost_atom_A": 0.93, "most_displaced_atom_of_the_slab": "Al, by 0.48 Å", "adatom's_Bader_charge_e": 0.66, "adatom's_Hirshfeld_moment_muB": 0.06, "cell's_moment_muB": 1.0, "highest_filled_and_lowest_empty_level_at_the_sampled_k_points_from_the_vacuum_eV": {"r²SCAN+rVV10": [-4.27, -2.96]}, "atoms_around_the_adatom_A": "B 0.00 0.00 0.00; N 0.51 -0.95 -0.78; Al -0.95 1.79 -0.93; Al -1.22 -1.22 -1.79; Al 1.69 0.34 -1.79; N -2.03 0.48 -1.81; N 0.73 1.95 -1.81; Al 1.47 -2.75 -0.74; N -2.21 -2.46 -0.93; N 3.27 0.47 -0.93; Al -3.74 0.41 -1.14; Al 1.74 3.33 -1.14; N -1.80 3.37 -0.94; N -0.84 -1.68 -3.57; N 1.87 -0.24 -3.57"}, "other site 2": {"energy_over_the_lowest_site_eV": 0.521, "nearest_neighbours_A": "1 N at 1.31", "height_over_the_clean_slab's_outermost_atom_A": 1.04, "most_displaced_atom_of_the_slab": "Al, by 1.10 Å, with its neighbours 2 N at 1.91, 1 N at 2.09, 2 Al at 2.61 Å", "adatom's_Bader_charge_e": 0.66, "adatom's_Hirshfeld_moment_muB": 0.02, "cell's_moment_muB": 1.0, "highest_filled_and_lowest_empty_level_at_the_sampled_k_points_from_the_vacuum_eV": {"r²SCAN+rVV10": [-4.36, -2.99]}, "atoms_around_the_adatom_A": "B 0.00 0.00 0.00; N 0.49 -0.91 -0.81; Al -0.92 1.71 -1.02; Al -1.08 -1.34 -1.84; Al 1.72 0.15 -1.84; N -1.95 0.36 -1.92; N 0.78 1.82 -1.92; N -2.10 -2.61 -1.05; N 3.34 0.29 -1.05; Al -3.65 0.19 -1.25; Al 1.87 3.14 -1.25; N -1.80 3.36 -1.08; Al 1.92 -3.59 -0.77; N -0.74 -1.86 -3.65; N 1.95 -0.42 -3.65"}, "other site 3": {"energy_over_the_lowest_site_eV": 1.478, "nearest_neighbours_A": "2 N at 1.51, 1 Al at 2.17, 2 Al at 2.18", "height_over_the_clean_slab's_outermost_atom_A": 0.7, "most_displaced_atom_of_the_slab": "Al, by 0.36 Å", "adatom's_Bader_charge_e": 0.82, "adatom's_Hirshfeld_moment_muB": 0.01, "cell's_moment_muB": 1.0, "highest_filled_and_lowest_empty_level_at_the_sampled_k_points_from_the_vacuum_eV": {"r²SCAN+rVV10": [-3.94, -3.05]}, "atoms_around_the_adatom_A": "B 0.00 0.00 0.00; N -1.35 -0.21 -0.65; N 0.92 1.01 -0.65; Al -0.60 1.13 -1.75; Al -0.54 -1.98 -0.74; Al 1.95 -0.66 -0.74; N 0.96 -1.81 -1.77; N -0.26 0.49 -3.44; Al -3.18 -0.46 -1.39; Al 2.15 2.39 -1.39; N -1.46 2.74 -1.64; Al 0.63 -1.19 -3.46; N -1.80 -3.15 -1.46; N 3.62 -0.25 -1.46; Al -0.48 4.04 -0.68; Al -3.09 2.65 -0.68"}, "rearranged structure": {"energy_over_the_lowest_site_eV": -0.187, "nearest_neighbours_A": "1 N at 1.40, 2 N at 1.57", "height_over_the_clean_slab's_outermost_atom_A": -0.5, "most_displaced_atom_of_the_slab": "Al, by 3.89 Å, with its neighbours 1 N at 1.89, 1 Al at 2.67 Å", "adatom's_Bader_charge_e": 2.21, "adatom's_Hirshfeld_moment_muB": 0.01, "cell's_moment_muB": 1.0, "highest_filled_and_lowest_empty_level_at_the_sampled_k_points_from_the_vacuum_eV": {"r²SCAN+rVV10": [-4.53, -3.24]}, "atoms_around_the_adatom_A": "B 0.00 0.00 0.00; N -0.65 1.22 0.24; N -0.84 -1.29 -0.32; N 1.54 -0.02 -0.32; Al -1.27 -0.85 -2.19; Al 1.41 0.59 -2.19; Al -2.42 1.24 -0.31; Al 0.32 2.70 -0.31; Al 2.69 1.35 0.32; Al -2.62 -1.48 0.32; Al -0.08 -3.06 -0.30; Al 2.59 -1.63 -0.30; N 0.36 -0.68 -3.06; N -2.19 0.79 -2.18; N 0.56 2.26 -2.18; N 1.56 -2.91 0.55; N 1.94 2.94 0.49; N -3.52 0.02 0.49; Al -1.09 2.04 -3.03; Al 1.26 -2.35 -3.02; Al 1.58 -2.90 2.44; N 0.18 -3.59 -2.13; N 2.88 -2.15 -2.13"}}, "in_the_other_searches": {"rev-vdW-DF2": {"lowest site": {"nearest_neighbours_A": "1 N at 1.30", "size_of_the_adatom's_moment_muB": 0.02}, "saddle of the easiest hop": {"nearest_neighbours_A": "1 N at 1.44, 1 N at 1.60, 1 Al at 2.18, 1 Al at 2.23, 1 Al at 2.26", "size_of_the_adatom's_moment_muB": 0.01}}, "PBEsol": {"lowest site": {"nearest_neighbours_A": "1 N at 1.30", "size_of_the_adatom's_moment_muB": 0.02}, "saddle of the easiest hop": {"nearest_neighbours_A": "1 N at 1.44, 1 N at 1.58, 1 Al at 2.17, 2 Al at 2.24", "size_of_the_adatom's_moment_muB": 0.01}}}, "clean_surface": {"band_edges_on_a_Γ_centred_2x2_mesh_from_the_vacuum_eV": {"r²SCAN+rVV10": [-5.83, -2.68], "HSE06+D3(BJ)": [-6.3, -2.43]}, "the_same_at_the_k_points_of_the_adatom's_runs,_which_can_miss_the_edges": {"r²SCAN+rVV10": [-5.83, -2.68], "HSE06+D3(BJ)": [-6.3, -2.43]}}, "free_atom": {"moment_muB": {"r²SCAN+rVV10": 1.0, "rev-vdW-DF2": 1.0, "PBEsol": 1.0, "HSE06+D3(BJ)": 1.0}}, "notes_on_the_results": {"doubts": ["rev-vdW-DF2 converged on a lower minimum than the one given, which the search's last paths don't include, so it may have missed a lower site.", "The search met a structure in which the atom has gone beneath the surface, or displaced or reacted with its atoms, and which is 0.19 eV lower in r²SCAN+rVV10, 0.56 eV lower in rev-vdW-DF2 and 0.59 eV lower in PBEsol. So any barriers are those of a metastable adatom, and the barrier to that structure, which wasn't calculated, may be lower.", "The separate search in PBEsol gave a lower barrier for hopping in any other direction. Its saddle isn't quite r²SCAN+rVV10's, so the difference may be a missed path's, and not the functional's."]}, "run_times": ["r²SCAN+rVV10 relaxation of a clean slab (96 atoms): 56 s on 16 vCPUs (AMD EPYC).", "search for sites and paths on the learned potential PET-MAD-S v1.6.0 (97 atoms): 440 s on 8 vCPUs (AMD EPYC).", "r²SCAN+rVV10 single points that steer the search in the DFT code, 9 runs (97 atoms): 55 to 135 s each on 16 vCPUs (AMD EPYC, AMD EPYC 9755, Intel Xeon).", "search for sites and paths on the learned potential PET-OMat-S v1.0.0, corrected to the DFT points so far, 3 runs (97 atoms): 834 to 1,189 s each on 8 vCPUs (AMD EPYC).", "search for sites and paths on the learned potential PET-OMat-S v1.0.0, corrected to the DFT points so far, 19 runs (97 atoms): 364 to 2,359 s each on 16 vCPUs (AMD EPYC, Intel Xeon).", "r²SCAN+rVV10 points that settle a minimum, and its search for lower states, in the DFT code, 5 runs (97 atoms): 169 to 476 s each on 16 vCPUs (AMD EPYC, Intel Xeon).", "r²SCAN+rVV10 points that settle a saddle, and its search for lower states, in the DFT code, 9 runs (97 atoms): 211 to 434 s each on 16 vCPUs (AMD EPYC, Intel Xeon).", "r²SCAN+rVV10 single point of a clean slab, with the search for lower states, in the DFT code (96 atoms): 42 s on 16 vCPUs (AMD EPYC).", "r²SCAN+rVV10 states of a free atom in the DFT code (1 atoms): 610 s on 8 vCPUs (Intel Xeon).", "r²SCAN+rVV10 single point of a clean slab, for its band edges, in the DFT code (96 atoms): 10 s on one H200.", "rev-vdW-DF2 relaxation of a clean slab, 2 runs (96 atoms): 24 to 69 s each on 16 vCPUs (AMD EPYC).", "rev-vdW-DF2 single point of a clean slab, with the search for lower states, in the DFT code (96 atoms): 47 s on 16 vCPUs (AMD EPYC).", "rev-vdW-DF2 states of a free atom in the DFT code (1 atoms): 154 s on 8 vCPUs (AMD EPYC 9755).", "rev-vdW-DF2 points that settle a minimum, and its search for lower states, in the DFT code, 8 runs (97 atoms): 109 to 768 s each on 16 vCPUs (AMD EPYC, Intel Xeon).", "rev-vdW-DF2 points that settle a saddle, and its search for lower states, in the DFT code, 5 runs (97 atoms): 234 to 2,687 s each on 16 vCPUs (Intel Xeon).", "rev-vdW-DF2 single points that steer the search in the DFT code, 9 runs (97 atoms): 39 to 107 s each on 16 vCPUs (AMD EPYC, Intel Xeon, Intel Xeon 6975P-C).", "PBEsol relaxation of a clean slab, 2 runs (96 atoms): 17 to 50 s each on 16 vCPUs (AMD EPYC).", "PBEsol single point of a clean slab, with the search for lower states, in the DFT code (96 atoms): 44 s on 16 vCPUs (AMD EPYC).", "PBEsol states of a free atom in the DFT code (1 atoms): 92 s on 8 vCPUs (AMD EPYC).", "PBEsol points that settle a minimum, and its search for lower states, in the DFT code, 5 runs (97 atoms): 138 to 532 s each on 16 vCPUs (AMD EPYC, Intel Xeon).", "PBEsol points that settle a saddle, and its search for lower states, in the DFT code, 5 runs (97 atoms): 117 to 366 s each on 16 vCPUs (AMD EPYC, Intel Xeon).", "PBEsol single points that steer the search in the DFT code, 7 runs (97 atoms): 24 to 116 s each on 16 vCPUs (AMD EPYC, Intel Xeon).", "HSE06+D3(BJ) single point of a clean slab, with the search for lower states, in the DFT code (96 atoms): 28 s on one H100.", "HSE06+D3(BJ) states of a free atom in the DFT code (1 atoms): 229 s on 8 vCPUs (Intel Xeon).", "HSE06+D3(BJ) single point of a clean slab, for its band edges, in the DFT code (96 atoms): 8 s on one H100.", "HSE06+D3(BJ) single points, with the search for lower states, in the DFT code (97 atoms): 60 s on one H100."]}